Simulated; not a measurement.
{"title": "On amorphous HfF₄, one Hf atom takes 3 CH₃ in exchange for the surface's halide", "sort": "ligand exchange", "process": "A model of a step in thermal atomic layer etching. Materials and reagents are varied systematically, so this pair needn't be a known or workable etch.", "surface": "amorphous HfF₄. The reacting atom is one of the top Hf atoms, chosen for its low coordination. It starts with 6 F as neighbours, of which 2 F are terminal.", "notation": "Each energy is that of its equation's right side less the left, so it's negative where energy is released. What isn't in square brackets is a gas.", "series": [{"series": "On fluorides and fluorinated surfaces, a metal atom takes 3 CH₃ in exchange for the surface's halide", "what_changes": "the surface", "here": "amorphous HfF₄"}, {"series": "On surfaces of HfF₄, a metal atom takes 3 CH₃ in exchange for the surface's halide", "what_changes": "the face or the site", "here": "amorphous HfF₄"}, {"series": "On amorphous HfF₄, one Hf atom takes 3 of an anionic ligand in exchange for the surface's halide", "what_changes": "the ligand", "here": "CH₃"}, {"series": "On amorphous HfF₄, one Hf atom takes one CH₃ after another", "what_changes": "their number", "here": 3}], "method": {"slab": "The slab is the lowest of 16 melts that were quenched within about 25 ps by the learned potential PET-MAD with D3(BJ). Both its sides were relaxed in r²SCAN+rVV10 before its lowest atoms were held. For this record DFT relaxed all but the 41 held atoms of the slab's 105 (Hf₂₁F₈₄), in a periodic cell of 11.80 by 11.80 Å at 90° (1.39 nm²) that is 30 Å high.", "dft": "Plane-wave PAW DFT in our DFT code, with a cutoff of 570 eV (around which the plane waves fade out), the Γ point alone, Gaussian smearing of 0.02 eV and a dipole correction. Each gas is one molecule in a box, at the same cutoff. Structures were converged on r²SCAN+rVV10's own forces, to 0.03 eV/Å unless a doubt says otherwise, by our optimiser, in which a learned potential only chooses the next point. Each energy is then a single point with a search for lower electronic states, magnetic ones included. The values in HSE06-D3(BJ), rev-vdW-DF2, RPBE and ωB97M-V are such single points on r²SCAN+rVV10's structures, and not those methods' own minima or saddles. RPBE has no dispersion term, so can put a state that dispersion binds, as it does a large adsorbed molecule, far too high.", "search": "Each changed surface was searched with the potential PET-MAD-S 1.6, learned from r²SCAN without spin, with D3(BJ) added, in 480 relaxations from random starts, short hot dynamics, ligands placed anew and hops of anions. Only forms in which every ligand is whole and bonded to the reacting atom, and no other metal atom has moved by over 1.6 Å, were counted. Those counts include a deeper search, from new starts and with more moves of anions, for the surface with 2 CH₃ on its Hf atom and 2 F fewer, the surface with 3 CH₃ on its Hf atom and 3 F fewer and the surface without its Hf atom and 4 F. Molecules' shapes and spins were searched with the learned potential OrbMol-v2. DFT relaxed the lowest one or few of each, and its own lowest is given. A lower form may exist."}, "known_errors": ["This sort missed our check against the temperatures at which chlorosilanes and TiCl₄ begin to etch fluoride powders, which tests only an order. Over 17 cases, the energy of an atom's whole removal from one flat face in r²SCAN+rVV10 put 28 of 38 like pairs (74%) in the measured order, where the mark was 75% and chance gives 50%. Those cases rest on seven slabs, and no other ligand or sort of surface was tested.", "A search with twice the effort and another seed led DFT to a form of one of the changed surfaces over 0.1 eV lower in 11 of 46 repeated cases (by up to 1.33 eV). Those repeats were made without any deeper search. On halides, slabs with 1.5 to 2.1 times the atoms changed 12 cases' energies by 0.076 eV on average (2.1% of their mean size), and by at most 0.22. VASP, on the same structures and where it found the same total moments, changed 26 cases' energies by 0.035 eV on average (1.3% of their mean size), and by at most 0.18. A finer k-mesh changed 24 cases' energies by 0.007 eV on average (0.2% of their mean size), and by at most 0.08.", "With two or more ligands on the atom, one search alone can miss a far lower form. ", "Molecules and crystals passed our check of the changes between like cases, against measured or tabulated enthalpies, which include the vibrations that these energies lack. r²SCAN+rVV10's mean errors, with their shares of the enthalpies' mean size, were 0.17 eV (5%) for 19 sublimations of halides, 0.10 eV (9%) for 13 gaseous dimers and adducts, 0.31 eV (33%) for 9 gas reactions that each exchange two to four F for Cl (half of it from InF₃ alone) and 0.33 eV (35%) for 4 reactions that form gaseous acetylacetonates. In the first two groups its values mostly lie above the enthalpies. On r²SCAN+rVV10's structures the four shares were 4, 8, 50 and 52% in HSE06-D3(BJ); 11, 10, 39 and 46% in rev-vdW-DF2; 43, 42, 41 and 53% in RPBE; 4, 5, 35 and 24% in ωB97M-V.", "Energies are electronic ones, extrapolated to no smearing, with no zero-point, thermal or entropy terms and no spin–orbit coupling. They hold for this slab and coverage, and the slab's size wasn't varied for this case.", "These are differences between minima. No barrier was calculated, nor any decomposition of the ligands, and each gas is the one written molecule, though some would condense or form larger ones."], "doubts": ["An amorphous surface has many unlike sites, and this is one site of one small model."], "values": [{"quantity": "energy to take up the last ligand from its acid", "definition": "[the surface with 2 CH₃ on its Hf atom and 2 F fewer] + CH₄ → [the surface with 3 CH₃ on its Hf atom and 3 F fewer] + HF", "eV": {"r²SCAN+rVV10": 2.89, "HSE06-D3(BJ)": 2.79, "rev-vdW-DF2": 2.81, "RPBE": 3.06, "ωB97M-V": 2.83}, "agreement": "The 4 methods with dispersion agree on the sign, and span 0.10 eV, or 3% of r²SCAN+rVV10's value. RPBE, without dispersion, has the same sign as r²SCAN+rVV10."}, {"quantity": "energy for the atom to leave with its ligands", "definition": "[the surface with 3 CH₃ on its Hf atom and 3 F fewer] → [the surface without its Hf atom and 4 F] + HfF(CH₃)₃", "eV": {"r²SCAN+rVV10": 2.5, "HSE06-D3(BJ)": 2.32, "rev-vdW-DF2": 1.84, "RPBE": 0.01, "ωB97M-V": 2.57}, "agreement": "The 4 methods with dispersion agree on the sign, and span 0.73 eV, or 29% of r²SCAN+rVV10's value."}, {"quantity": "energy for the atom to leave as its plain halide", "definition": "[the starting surface] → [the surface without its Hf atom and 4 F] + HfF₄", "eV": {"r²SCAN+rVV10": 3.0, "HSE06-D3(BJ)": 2.72, "rev-vdW-DF2": 2.23, "ωB97M-V": 3.05}}, {"quantity": "energy of the whole removal from this site", "definition": "[the starting surface] + 3 CH₄ → [the surface without its Hf atom and 4 F] + HfF(CH₃)₃ + 3 HF", "eV": {"r²SCAN+rVV10": 10.23, "HSE06-D3(BJ)": 9.58, "rev-vdW-DF2": 9.28, "RPBE": 7.72, "ωB97M-V": 10.08}, "agreement": "The 4 methods with dispersion agree on the sign, and span 0.95 eV, or 9% of r²SCAN+rVV10's value. RPBE, without dispersion, has the same sign as r²SCAN+rVV10."}, {"quantity": "energy to take up the last ligand from another reagent", "definition": "[the surface with 2 CH₃ on its Hf atom and 2 F fewer] + Al(CH₃)₃ → [the surface with 3 CH₃ on its Hf atom and 3 F fewer] + AlF(CH₃)₂", "eV": {"r²SCAN+rVV10": 0.72, "HSE06-D3(BJ)": 0.75, "RPBE": 1.0}}, {"quantity": "energy of the whole removal from this site by that reagent", "definition": "[the starting surface] + 3 Al(CH₃)₃ → [the surface without its Hf atom and 4 F] + HfF(CH₃)₃ + 3 AlF(CH₃)₂", "eV": {"r²SCAN+rVV10": 3.72, "HSE06-D3(BJ)": 3.46, "rev-vdW-DF2": 2.97, "RPBE": 1.54, "ωB97M-V": 3.73}, "agreement": "The 4 methods with dispersion agree on the sign, and span 0.76 eV, or 20% of r²SCAN+rVV10's value. RPBE, without dispersion, has the same sign as r²SCAN+rVV10."}], "notes": ["In the search for the surface with 2 CH₃ on its Hf atom and 2 F fewer, the learned potential met a form 1.22 eV below its own lowest, in which a ligand broke up or bonded to another atom than a metal's, and which DFT didn't calculate. That potential is unreliable where electrons pass to such a metal: it put a hydride on ZrF₄ 2.2 eV lower with its H moved to an F, which in r²SCAN+rVV10 is 2.7 eV higher.", "With 2 CH₃, a form with a ligand on a neighbouring atom may lie lower.", "In the search for the surface with 3 CH₃ on its Hf atom and 3 F fewer, the learned potential met a form 1.32 eV below its own lowest, in which a ligand broke up or bonded to another atom than a metal's, and which DFT didn't calculate. That potential is unreliable where electrons pass to such a metal: it put a hydride on ZrF₄ 2.2 eV lower with its H moved to an F, which in r²SCAN+rVV10 is 2.7 eV higher.", "With 3 CH₃, a form with a ligand on a neighbouring atom may lie lower."], "states": {"about": "All of these are r²SCAN+rVV10's, unless a key names another method. An atom's number is its place in the cell, and a bonded neighbour is any atom within about 1.3 times the sum of the covalent radii. A slab's gap and edges are those of the whole thin slab at its k-points, surface states and underside included, so they aren't the material's own. Where a molecule has no bound empty level, its LUMO is a state of its box. The dipole is the whole cell's, and is positive where its positive end is on top. Numbers differ from state to state. Positions are those of the reacting atom, its ligands and their bonded neighbours, or of the atoms around a vacancy, with the vacuum along +z.", "each": [{"state": "the starting surface", "formula": "Hf₂₁F₈₄", "bonded_neighbours_Å": {"Hf101": "F58 1.88, F29 1.88, F81 2.06, F43 2.08, F40 2.08, F64 2.14"}, "bonds_that_tie_it_to_the_surface_Å": {"Hf101": [2.06, 2.08, 2.08, 2.14]}, "bader_charges_e": {"Hf101": 2.89}, "gap_eV": {"r²SCAN+rVV10": 6.51, "HSE06-D3(BJ)": 8.09}, "band_edges_from_the_vacuum_eV": {"r²SCAN+rVV10": {"highest_filled": -10.42, "lowest_empty": -3.9}, "HSE06-D3(BJ)": {"highest_filled": -11.54, "lowest_empty": -3.45}}, "dipole_e_Å": 0.31, "positions_Å": "F29 11.54 6.23 16.30; F40 10.16 8.56 15.70; F43 10.86 7.35 13.63; F58 8.60 5.91 16.45; F64 8.46 6.97 13.86; F81 10.44 4.86 14.20; Hf101 9.96 6.53 15.32"}, {"state": "the surface with 2 CH₃ on its Hf atom and 2 F fewer", "formula": "Hf₂₁C₂H₆F₈₂", "other_starts_relaxed_by_dft_lie_higher_by_eV": [0.01, 0.57, 0.61], "bonded_neighbours_Å": {"Hf99": "F79 2.06, F39 2.07, F42 2.11, F62 2.35, C108 2.16, C104 2.16"}, "bonds_that_tie_it_to_the_surface_Å": {"Hf99": [2.06, 2.07, 2.11, 2.35]}, "ligands'_bonds_to_metal_atoms_Å": ["CH₃: C104–Hf99 2.16", "CH₃: C108–Hf99 2.16"], "rise_from_its_starting_place_Å": 0.09, "bader_charges_e": {"Hf99": 2.61, "C104": -0.57, "C108": -0.56, "sum over the ligands": -1.0}, "gap_eV": {"r²SCAN+rVV10": 3.73, "HSE06-D3(BJ)": 4.85}, "dipole_e_Å": 0.5}, {"state": "the surface with 3 CH₃ on its Hf atom and 3 F fewer", "formula": "Hf₂₁C₃H₉F₈₁", "other_starts_relaxed_by_dft_lie_higher_by_eV": [0.0, 0.34, 0.43], "bonded_neighbours_Å": {"Hf98": "F78 2.07, F41 2.17, F61 2.28, C107 2.17, C103 2.17, C111 2.34, H114 2.34"}, "bonds_that_tie_it_to_the_surface_Å": {"Hf98": [2.07, 2.17, 2.28]}, "ligands'_bonds_to_metal_atoms_Å": ["CH₃: C103–Hf98 2.17", "CH₃: C107–Hf98 2.17", "CH₃: C111–Hf87 2.39, C111–Hf98 2.34"], "rise_from_its_starting_place_Å": 0.12, "bader_charges_e": {"Hf98": 2.56, "C103": -0.56, "C107": -0.56, "C111": -0.67, "sum over the ligands": -1.56}, "gap_eV": {"r²SCAN+rVV10": 3.85, "HSE06-D3(BJ)": 4.97}, "band_edges_from_the_vacuum_eV": {"r²SCAN+rVV10": {"highest_filled": -7.27, "lowest_empty": -3.42}, "HSE06-D3(BJ)": {"highest_filled": -7.92, "lowest_empty": -2.95}}, "dipole_e_Å": 0.66, "positions_Å": "F41 10.79 7.73 13.80; F61 8.37 6.86 13.86; F78 10.40 4.95 14.21; Hf87 11.36 9.86 14.83; Hf98 9.99 6.56 15.44; C103 11.75 6.02 16.59; H104 11.82 6.51 17.57; H105 11.72 4.94 16.78; H106 12.71 6.22 16.09; C107 8.42 5.80 16.72; H108 8.15 4.77 16.42; H109 8.83 5.73 17.74; H110 7.48 6.36 16.77; C111 9.79 8.76 16.24; H112 10.04 8.26 17.20; H113 9.63 9.79 16.59; H114 8.75 8.48 15.98"}, {"state": "CH₄", "formula": "CH₄", "bonded_neighbours_Å": {"H1": "C2 1.09"}, "bader_charges_e": {"H1": -0.01, "C2": 0.02}}, {"state": "HF", "formula": "HF", "bonded_neighbours_Å": {"H1": "F2 0.92"}, "bader_charges_e": {"H1": 0.72, "F2": -0.72}}, {"state": "the surface without its Hf atom and 4 F", "formula": "Hf₂₀F₈₀", "other_starts_relaxed_by_dft_lie_higher_by_eV": [0.06, 0.06, 0.12, 0.28], "bonded_neighbours_Å": {"F39": "Hf86 2.06, Hf93 2.19", "F60": "Hf91 1.89", "Hf86": "F40 1.87, F39 2.06, F75 2.07, F38 2.09, F29 2.10, F41 2.11, F4 2.19", "Hf85": "F17 2.03, F23 2.03, F69 2.04, F49 2.05, F10 2.07, F77 2.08, F63 2.14", "Hf91": "F60 1.89, F30 1.95, F72 2.06, F28 2.10, F66 2.12, F59 2.15, F26 2.18", "F54": "Hf88 1.89", "F77": "Hf85 2.08, Hf99 2.17", "Hf88": "F34 1.89, F54 1.89, F79 2.11, F19 2.13, F64 2.19, F72 2.19, F8 2.30"}, "gap_eV": {"r²SCAN+rVV10": 6.17, "HSE06-D3(BJ)": 7.77}, "dipole_e_Å": 0.2, "positions_Å": "F39 10.83 -3.71 14.05; F54 17.35 -6.09 15.37; F60 8.37 -4.95 13.74; F77 12.93 -8.37 13.70; Hf85 11.38 -7.84 12.42; Hf86 11.46 -1.85 14.67; Hf88 15.67 -5.58 14.66; Hf91 7.07 -4.49 12.45"}, {"state": "HfF(CH₃)₃", "formula": "HfC₃H₉F", "bonded_neighbours_Å": {"Hf1": "F2 1.89, C7 2.19, C3 2.19, C11 2.19"}, "bader_charges_e": {"Hf1": 2.38, "C3": -0.55, "C7": -0.55, "C11": -0.55}, "homo_lumo_gap_eV": {"r²SCAN+rVV10": 5.31, "HSE06-D3(BJ)": 6.29}, "positions_Å": "Hf1 8.74 8.79 8.24; F2 8.76 8.20 6.45; C3 6.70 8.83 9.04; H4 6.03 9.46 8.46; H5 6.25 7.83 9.08; H6 6.71 9.22 10.07; C7 9.94 7.48 9.52; H8 9.94 7.86 10.55; H9 9.55 6.46 9.55; H10 10.98 7.41 9.20; C11 9.56 10.82 8.41; H12 10.61 10.87 8.11; H13 9.02 11.54 7.80; H14 9.50 11.16 9.45"}, {"state": "HfF₄", "formula": "HfF₄", "bonded_neighbours_Å": {"Hf1": "F5 1.89, F2 1.89, F4 1.89, F3 1.89"}, "bader_charges_e": {"Hf1": 2.78, "F5": -0.69}}, {"state": "Al(CH₃)₃", "formula": "AlC₃H₉", "bonded_neighbours_Å": {"Al1": "C2 1.95, C10 1.95, C6 1.95"}, "bader_charges_e": {"Al1": 2.35, "C10": -0.75}}, {"state": "AlF(CH₃)₂", "formula": "AlC₂H₆F", "bonded_neighbours_Å": {"Al1": "F2 1.66, C3 1.94, C7 1.94"}, "bader_charges_e": {"Al1": 2.41, "F2": -0.89, "C7": -0.77}}]}, "run_times": ["r²SCAN+rVV10 relaxation in our DFT code, with the learned potential PET-MAD choosing the steps, 19 runs (100 to 114 atoms): 50 to 362 s each on 16 vCPUs (AMD EPYC, Intel Xeon).", "r²SCAN+rVV10 single point in our DFT code, with a search for lower electronic states, 19 runs (100 to 114 atoms): 89 to 973 s each on 16 vCPUs (AMD EPYC, Intel Xeon).", "search for low forms with the learned potential PET-MAD and D3(BJ), 9 runs (100 to 114 atoms): 823 to 3,853 s each on 16 vCPUs (AMD EPYC, Intel Xeon).", "search for low forms with the learned potential PET-MAD and D3(BJ) (105 atoms): 1,984 s on 32 vCPUs (AMD EPYC).", "rev-vdW-DF2 single point in our DFT code, with a search for lower electronic states, 5 runs (100 to 114 atoms): 50 to 240 s each on 16 vCPUs (AMD EPYC, AMD EPYC 9755, Intel Xeon).", "RPBE single point in our DFT code, with a search for lower electronic states, 5 runs (100 to 114 atoms): 32 to 101 s each on 16 vCPUs (AMD EPYC, Intel Xeon).", "HSE06-D3(BJ) single point in our DFT code, with a search for lower electronic states (105 atoms): 20 s on one H200.", "ωB97M-V single point in our DFT code, with a search for lower electronic states (105 atoms): 47 s on one H200.", "HSE06-D3(BJ) single point in our DFT code, with a search for lower electronic states, 4 runs (100 to 114 atoms): 699 to 988 s each on 16 vCPUs (Intel Xeon).", "ωB97M-V single point in our DFT code, with a search for lower electronic states, 4 runs (100 to 114 atoms): 2,591 to 3,282 s each on 16 vCPUs (AMD EPYC, Intel Xeon).", "search for a molecule's low forms with the learned potential OrbMol-v2, 6 runs (2 to 14 atoms): 12 to 26 s each on 8 vCPUs (AMD EPYC, Intel Xeon).", "r²SCAN+rVV10 relaxation of a molecule in our DFT code, with the learned potential OrbMol-v2 choosing the steps, 6 runs (2 to 14 atoms): 12 to 47 s each on 16 vCPUs (AMD EPYC).", "r²SCAN+rVV10 single point of a molecule in our DFT code, with a search for lower electronic states, 6 runs (2 to 14 atoms): 32 to 80 s each on 8 vCPUs (AMD EPYC).", "rev-vdW-DF2 single point of a molecule in our DFT code, with a search for lower electronic states, 6 runs (2 to 14 atoms): 18 to 84 s each on 8 vCPUs (AMD EPYC).", "RPBE single point of a molecule in our DFT code, with a search for lower electronic states, 6 runs (2 to 14 atoms): 9 to 50 s each on 8 vCPUs (AMD EPYC).", "HSE06-D3(BJ) single point of a molecule in our DFT code, with a search for lower electronic states, 4 runs (2 to 13 atoms): 19 to 41 s each on 8 vCPUs (AMD EPYC).", "ωB97M-V single point of a molecule in our DFT code, with a search for lower electronic states, 2 runs (2 to 5 atoms): 66 to 72 s each on 8 vCPUs (AMD EPYC).", "HSE06-D3(BJ) single point of a molecule in our DFT code, with a search for lower electronic states, 2 runs (5 to 14 atoms): 11 to 18 s each on one H200.", "ωB97M-V single point of a molecule in our DFT code, with a search for lower electronic states, 3 runs (10 to 14 atoms): 19 to 25 s each on one H200.", "ωB97M-V single point of a molecule in our DFT code, with a search for lower electronic states (5 atoms): 17 s on one H100.", "a run of our DFT code that needed more memory, 2 runs (10 to 13 atoms): 31 to 49 s each on 8 vCPUs (AMD EPYC)."]}